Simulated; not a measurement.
{"material": "amorphous La₀.₉Ca₀.₁O₁.₂₄N₀.₁₄ on GaN", "family": "amorphous insulators on GaN and silicon carbide", "design": {"channel": "GaN", "host": "La", "guest": "Ca", "share": 0.1, "nitrogen": 0.1}, "what": "one cell of amorphous La₀.₉Ca₀.₁O₁.₂₄N₀.₁₄", "formula": "Ca4La35N5O49", "method": "Quenched from the melt with the learned potential PET-MAD, which also gave the vibrations, and relaxed with its cell in r²SCAN (our DFT code). The gap with vibrations is from one snapshot, so its difference from the gap at rest is noisy. A gap is at Γ. It passes over one filled level for every 20 anions, and up to as many empty ones that are spread over fewer than ten atoms. The optical permittivity is from r²SCAN in VASP.", "check_against_measurements": {"summary": "Barriers for holes were compared with 18 photoemission values from three groups, mostly of simple oxides on GaN. A change of insulator within one group's values was 0.63 eV off, against 1.03 eV for predicting no change, but among the metal oxides alone it was hardly better than predicting no change. Barriers for electrons failed the same check (1.6 eV off, no better than no change), and oxynitrides, the interface's own dipole and the other properties are unchecked.", "properties": {"barrier for holes": {"bar": "missed, with an error in a change of 0.63 eV, where 0.5 was allowed and predicting no change gives 1.03", "least_change_taken_as_resolved": "0.65 eV"}}, "failed": {"barrier for electrons": "an error in a change of 1.63 eV, against a bar of 0.50 and 1.60 for predicting no change"}}, "known_limit": "Against 12 measured cases on GaN and SiC, ten of this method's conduction edges were within about 0.8 eV, as often high as low. MgO's was about 3 eV too low, and that of an oxide of Al and Ti 1.5 eV too high. So a change in the barrier for electrons between insulators was no better than predicting none.", "caveats": ["By our own rule, a cell is partly crystallised if its cations' strongest Bragg peak is over half a perfect crystal's. Glassy ones have 0.15 to 0.4 of it, and some lie between.", "The hybrid's gaps of these glasses can miss those of real films by about 2 eV either way. Silica's is 9.9 eV against a measured 8.9 (Afanas'ev and Stesmans, 2000), and MgO's barriers on GaN are 2.3 eV for holes and 0.1 for electrons, against a measured 1.2 and 2.8 (Supardan and colleagues, 2019)."], "quench_ps": 14.1, "partly_crystallised": false, "density_g_cm3": 5.323, "optical_permittivity_zz": 4.16, "gap_ev": {"r2scan": 1.822, "hse06": 2.57, "dielectric_dependent_pbe0": 3.224, "dielectric_dependent_pbe0_with_vibrations": 3.234}, "cations": {"Ca": {"anions_around": 4.75, "median_bond_angstrom": 2.314}, "La": {"anions_around": 5.743, "median_bond_angstrom": 2.433}}, "largest_force_left_ev_angstrom": 0.049, "structure_from_learned_potential": {"lattice_angstrom": [[12.215, 0.0, 0.0], [0.0, 12.215, 0.0], [0.0, 0.0, 12.215]], "sites_fractional": [["O", 0.1256, 0.0541, 0.4849], ["La", 0.9205, 0.6808, 0.6852], ["N", 0.4189, 0.7846, 0.625], ["La", 0.6398, 0.9488, 0.9322], ["O", 0.5259, 0.4478, 0.1621], ["O", 0.7734, 0.1516, 0.3344], ["N", 0.0183, 0.2662, 0.1912], ["La", 0.1503, 0.8829, 0.3815], ["La", 0.1421, 0.1941, 0.8385], ["La", 0.2178, 0.5961, 0.305], ["O", 0.5034, 0.058, 0.8583], ["O", 0.7971, 0.0794, 0.5609], ["La", 0.8486, 0.3207, 0.2715], ["Ca", 0.6005, 0.5372, 0.3022], ["O", 0.0814, 0.4815, 0.3783], ["O", 0.2741, 0.9722, 0.0808], ["O", 0.6871, 0.3088, 0.6199], ["La", 0.8934, 0.8825, 0.1731], ["O", 0.9746, 0.8058, 0.0191], ["La", 0.6061, 0.3581, 0.0184], ["La", 0.391, 0.8604, 0.1742], ["O", 0.2789, 0.439, 0.2073], ["O", 0.3167, 0.2999, 0.4392], ["O", 0.2268, 0.2238, 0.0111], ["O", 0.7854, 0.453, 0.0209], ["La", 0.8392, 0.2072, 0.705], ["O", 0.523, 0.9699, 0.0887], ["N", 0.3157, 0.617, 0.4635], ["La", 0.5501, 0.6623, 0.7198], ["O", 0.7668, 0.0414, 0.8097], ["La", 0.0436, 0.4315, 0.573], ["La", 0.4596, 0.744, 0.4415], ["La", 0.8765, 0.2199, 0.003], ["O", 0.5562, 0.3726, 0.4014], ["O", 0.9147, 0.6002, 0.8627], ["N", 0.7897, 0.9967, 0.0563], ["La", 0.0934, 0.9713, 0.6552], ["La", 0.7314, 0.4814, 0.5337], ["O", 0.9951, 0.1082, 0.7501], ["Ca", 0.4021, 0.5678, 0.1169], ["O", 0.172, 0.3565, 0.7391], ["O", 0.2409, 0.029, 0.7532], ["Ca", 0.0546, 0.4729, 0.829], ["O", 0.4752, 0.6797, 0.2495], ["O", 0.8245, 0.7115, 0.211], ["La", 0.4254, 0.9561, 0.7096], ["O", 0.0166, 0.3258, 0.9318], ["O", 0.3437, 0.9027, 0.3574], ["O", 0.5726, 0.5908, 0.504], ["La", 0.3466, 0.4236, 0.8199], ["O", 0.3837, 0.5586, 0.6998], ["O", 0.0347, 0.5679, 0.1122], ["O", 0.2602, 0.1662, 0.2666], ["O", 0.5086, 0.133, 0.3384], ["La", 0.6482, 0.0933, 0.1873], ["O", 0.2757, 0.7048, 0.128], ["La", 0.9222, 0.9594, 0.8935], ["O", 0.9065, 0.3977, 0.6955], ["O", 0.7356, 0.2746, 0.8624], ["O", 0.9677, 0.2757, 0.4516], ["N", 0.4965, 0.089, 0.586], ["La", 0.8619, 0.6158, 0.0478], ["La", 0.355, 0.0959, 0.4422], ["O", 0.206, 0.5293, 0.9426], ["La", 0.4276, 0.3047, 0.2619], ["O", 0.5146, 0.2107, 0.1165], ["La", 0.5517, 0.2205, 0.7512], ["La", 0.419, 0.444, 0.5281], ["O", 0.7405, 0.2518, 0.1299], ["La", 0.1335, 0.0901, 0.1393], ["O", 0.0848, 0.5843, 0.6817], ["La", 0.6324, 0.1851, 0.4761], ["La", 0.7629, 0.4668, 0.8243], ["La", 0.9332, 0.6122, 0.3388], ["O", 0.6118, 0.8431, 0.7725], ["La", 0.1306, 0.3874, 0.0787], ["O", 0.9169, 0.8689, 0.7146], ["O", 0.7794, 0.4878, 0.34], ["O", 0.737, 0.6038, 0.6852], ["O", 0.4313, 0.3345, 0.6775], ["O", 0.907, 0.574, 0.522], ["La", 0.2509, 0.6833, 0.6301], ["O", 0.4562, 0.2866, 0.9052], ["O", 0.1206, 0.8141, 0.5539], ["O", 0.076, 0.7329, 0.3015], ["La", 0.1441, 0.2923, 0.352], ["La", 0.932, 0.0938, 0.4261], ["Ca", 0.744, 0.9356, 0.6672], ["O", 0.5782, 0.5117, 0.8675], ["La", 0.1377, 0.6929, 0.0143], ["O", 0.0154, 0.9866, 0.2789], ["O", 0.0239, 0.0878, 0.9804], ["La", 0.3954, 0.1191, 0.0047]]}, "structure_after_r2scan": {"lattice_angstrom": [[11.991, 0.04, -0.046], [0.04, 12.091, 0.367], [-0.046, 0.367, 12.655]], "sites_fractional": [["O", 0.1328, 0.0517, 0.4856], ["La", 0.9296, 0.6905, 0.6708], ["N", 0.4181, 0.7926, 0.615], ["La", 0.6345, 0.9437, 0.9388], ["O", 0.5329, 0.4508, 0.1603], ["O", 0.7707, 0.1471, 0.335], ["N", 0.02, 0.2708, 0.1964], ["La", 0.1425, 0.8746, 0.3964], ["La", 0.1421, 0.1891, 0.8513], ["La", 0.2309, 0.6007, 0.3019], ["O", 0.4959, 0.0556, 0.8632], ["O", 0.803, 0.0794, 0.5661], ["La", 0.844, 0.3196, 0.2657], ["Ca", 0.5971, 0.5314, 0.3053], ["O", 0.0901, 0.4836, 0.3781], ["O", 0.2722, 0.9823, 0.0906], ["O", 0.6826, 0.3058, 0.6146], ["La", 0.9069, 0.8831, 0.163], ["O", 0.974, 0.8044, 0.0089], ["La", 0.6068, 0.3652, 0.0202], ["La", 0.3834, 0.8592, 0.1782], ["O", 0.2787, 0.441, 0.2041], ["O", 0.3173, 0.2989, 0.4403], ["O", 0.2282, 0.2276, 0.0166], ["O", 0.7873, 0.4564, 0.0135], ["La", 0.8399, 0.212, 0.7], ["O", 0.5228, 0.9663, 0.0936], ["N", 0.3099, 0.6216, 0.4681], ["La", 0.5534, 0.6635, 0.7191], ["O", 0.7551, 0.0453, 0.8102], ["La", 0.0499, 0.4365, 0.5698], ["La", 0.4605, 0.7432, 0.4424], ["La", 0.8718, 0.2167, 0.9996], ["O", 0.5497, 0.3679, 0.3977], ["O", 0.9219, 0.6046, 0.8547], ["N", 0.7863, 0.9955, 0.0551], ["La", 0.0869, 0.978, 0.6567], ["La", 0.7412, 0.4834, 0.535], ["O", 0.9951, 0.11, 0.7614], ["Ca", 0.3994, 0.5667, 0.1153], ["O", 0.1739, 0.3508, 0.7465], ["O", 0.2327, 0.0095, 0.759], ["Ca", 0.0604, 0.4733, 0.8252], ["O", 0.4515, 0.6656, 0.2604], ["O", 0.828, 0.7135, 0.198], ["La", 0.426, 0.9537, 0.7135], ["O", 0.0151, 0.3249, 0.9303], ["O", 0.3338, 0.8963, 0.3548], ["O", 0.574, 0.5847, 0.4968], ["La", 0.3491, 0.4232, 0.8196], ["O", 0.3865, 0.5604, 0.6992], ["O", 0.0349, 0.5704, 0.1041], ["O", 0.2622, 0.1678, 0.2729], ["O", 0.5115, 0.1251, 0.3406], ["La", 0.6478, 0.0894, 0.1921], ["O", 0.2793, 0.7106, 0.1107], ["La", 0.9208, 0.9622, 0.8909], ["O", 0.9014, 0.4024, 0.6818], ["O", 0.7382, 0.2802, 0.8572], ["O", 0.9652, 0.2749, 0.4515], ["N", 0.5003, 0.083, 0.5873], ["La", 0.863, 0.6227, 0.0377], ["La", 0.3551, 0.0862, 0.4427], ["O", 0.2097, 0.528, 0.9367], ["La", 0.427, 0.3013, 0.2629], ["O", 0.5139, 0.2112, 0.1208], ["La", 0.5584, 0.2189, 0.7592], ["La", 0.4216, 0.4362, 0.5292], ["O", 0.7422, 0.2483, 0.1277], ["La", 0.1327, 0.0962, 0.1509], ["O", 0.0881, 0.5793, 0.6758], ["La", 0.6316, 0.1827, 0.4777], ["La", 0.7726, 0.4739, 0.8228], ["La", 0.9367, 0.6073, 0.3292], ["O", 0.6011, 0.8418, 0.7832], ["La", 0.1308, 0.3905, 0.076], ["O", 0.9121, 0.8739, 0.7231], ["O", 0.7809, 0.4837, 0.3429], ["O", 0.7404, 0.6104, 0.6766], ["O", 0.4324, 0.3337, 0.6838], ["O", 0.9137, 0.5835, 0.5116], ["La", 0.2522, 0.6845, 0.6275], ["O", 0.465, 0.2882, 0.9066], ["O", 0.0923, 0.8118, 0.5687], ["O", 0.0818, 0.7338, 0.2979], ["La", 0.1425, 0.2944, 0.3541], ["La", 0.9314, 0.0925, 0.4285], ["Ca", 0.7346, 0.9408, 0.6767], ["O", 0.583, 0.5199, 0.8634], ["La", 0.1401, 0.6941, 0.9999], ["O", 0.0111, 0.9827, 0.2888], ["O", 0.0237, 0.0828, 0.9904], ["La", 0.3983, 0.1217, 0.01]]}, "run_times": ["r²SCAN and HSE06 on the channel's crystal in our DFT code (4 atoms): 11 s on 16 vCPUs (Intel Xeon).", "melt, quench and vibrations of the glass with PET-MAD, 6 runs (93 atoms): 1,504 to 1,628 s each on 4 vCPUs (AMD EPYC).", "r²SCAN relaxation of the glass in our DFT code, 6 runs (93 atoms): 312 to 1,517 s each on 16 vCPUs (Intel Xeon).", "levels of the glass in our DFT code, once with HSE06 and twice with dielectric-dependent PBE0, 6 runs (93 atoms): 301 to 491 s each on 16 vCPUs (AMD EPYC, Intel Xeon).", "melt and quench of the insulator on the channel with PET-MAD, 10 runs (272 atoms): 555 to 3,339 s each on 16 vCPUs (AMD EPYC, Intel Xeon).", "r²SCAN relaxation of the stack in our DFT code, 10 runs (362 atoms): 483 to 1,519 s each on 16 vCPUs (AMD EPYC, Intel Xeon)."]}